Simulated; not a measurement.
{"formula": "Ti5Si2P", "space_group": "I4/mcm", "property": "electric field gradients and quadrupole couplings", "method": {"name": "r²SCAN", "program": "dft", "known_error": "In our tests on 74 crystals, 83 quadrupole couplings of various elements lay typically 10% from the measured ones, and within 25% four times in five, though small ones can be far off."}, "notes": ["The gradients are for atoms at rest. Vzz is the tensor's principal value of largest size. A coupling is the size of eQVzz/h, for the isotope's tabulated quadrupole moment Q (Stone, IAEA, INDC(NDS)-0833, 2021). A site's number counts its element's sites in the structure's order."], "caution": "Some of these results are doubtful; see the notes after them.", "structure": {"cell": {"a": 6.442, "c": 11.516}, "sites": [["Ti", "4c", 0, 0, 0], ["Ti", "16l", 0.1648, 0.6648, 0.1521], ["Si", "8h", 0.3686, 0.8686, 0], ["P", "4a", 0, 0, 0.25]], "relaxed_in": "r²SCAN", "starting_structure": "a calculated one from the Alexandria database"}, "values": {"sites": {"Ti1": {"Vzz_1e21_V_per_m2": 6.82, "asymmetry": 0.0, "Vzz_axis": "along c", "isotope": "49Ti", "quadrupole_coupling_size_MHz": 40.7, "highest_NQR_line_MHz": 8.73}, "Ti2": {"Vzz_1e21_V_per_m2": 1.03, "asymmetry": 0.76, "Vzz_axis": "at right angles to c", "isotope": "49Ti", "quadrupole_coupling_size_MHz": 6.18, "highest_NQR_line_MHz": 1.24}, "Si": {"Vzz_1e21_V_per_m2": 2.35, "asymmetry": 0.75}, "P": {"Vzz_1e21_V_per_m2": 1.73, "asymmetry": 0.0}}}, "ground_state": {"method": "r²SCAN", "program": "dft", "energy_above_hull_meV_per_atom": 49, "magnetic_order": "none"}, "notes_on_the_results": {"notes": ["At Si and P, a coarser mesh of k-points may change the gradient by up to a quarter, or by 0.04 × 10²¹ V/m² where it is small."]}, "run_times": {"this_property": ["r²SCAN single point with electric field gradients (16 atoms, 800 k-points): 9 s on 16 vCPUs (AMD EPYC).", "r²SCAN single point with electric field gradients (16 atoms, 432 k-points): 21 s on 4 vCPUs (AMD EPYC).", "Together these used 3.8 vCPU-minutes."]}}